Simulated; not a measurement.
{"formula": "C9H9NO3S", "space_group": "P-1", "property": "Bader charges", "method": {"name": "r²SCAN+rVV10, with Bader's analysis of the density", "program": "our DFT code", "known_error": "In our tests on over 100 crystals, our DFT code's and VASP's mean charges of an element differed by 0.01 e in the median, and by about 0.3 e at most, in perchlorates, where our DFT code's match a calculation with all the electrons."}, "notes": ["Sites are numbered by element in the order of the structure's list, and are given only where an element's atoms differ by 0.05 e or more.", "A Bader charge is not an oxidation state: in a salt it's usually smaller, and in an alloy it also counts how the atoms share the space.", "Our own script averages the atoms' charges, and gives any maximum of the density on a bond between two like atoms of a non-metal or metalloid to those atoms.", "The remaining notes are on the crystal's structure and ground state.", "In a crystal of molecules, the gap in r²SCAN+rVV10 was typically 35 to 45% narrower than by G₀W₀ in our tests."], "structure": {"cell": {"a": 7.27, "b": 8.4, "c": 8.632, "alpha": 67.74, "beta": 69.79, "gamma": 65.26}, "sites": [["C", "2i", 0.1704, 0.2425, 0.4262], ["C", "2i", 0.1951, 0.9964, 0.1126], ["C", "2i", 0.201, 0.4162, 0.2937], ["C", "2i", 0.2374, 0.4303, 0.1115], ["C", "2i", 0.2455, 0.2906, 0.0534], ["C", "2i", 0.2638, 0.5908, 0.9905], ["C", "2i", 0.2758, 0.3181, 0.8773], ["C", "2i", 0.2937, 0.6174, 0.8171], ["C", "2i", 0.2996, 0.4796, 0.7611], ["H", "2i", 0.0066, 0.2538, 0.4604], ["H", "2i", 0.0602, 0.0666, 0.0548], ["H", "2i", 0.1678, 0.8844, 0.2234], ["H", "2i", 0.2214, 0.2173, 0.5407], ["H", "2i", 0.2623, 0.6931, 0.0388], ["H", "2i", 0.2828, 0.2125, 0.8308], ["H", "2i", 0.3313, 0.9422, 0.0185], ["H", "2i", 0.3144, 0.7422, 0.7257], ["H", "2i", 0.3242, 0.4973, 0.625], ["O", "2i", 0.1901, 0.5383, 0.3436], ["O", "2i", 0.2522, 0.8943, 0.4528], ["O", "2i", 0.4697, 0.9682, 0.6993], ["N", "2i", 0.221, 0.1269, 0.1698], ["S", "2i", 0.3127, 0.0509, 0.3458]], "relaxed_in": "r²SCAN+rVV10", "starting_structure": "a measured one from the Crystallography Open Database"}, "values": {"mean_charges_e": {"C": 0.16, "H": 0.09, "O": -1.31, "N": -1.42, "S": 3.11}, "charges_of_unlike_sites_e": {"C1": -0.2, "C2": 0.31, "C3": 1.05, "C4": -0.02, "C5": 0.37, "C6": -0.03, "C7": -0.02, "C8": -0.01, "C9": -0.03, "H1": 0.15, "H2": 0.05, "H3": 0.1, "H4": 0.13, "H5": 0.07, "H6": 0.08, "H7": 0.05, "H8": 0.11, "H9": 0.08, "O1": -1.18, "O2": -1.37, "O3": -1.38}, "mean_basin_volumes_Å3": {"C": 9.6, "H": 6.1, "O": 18.3, "N": 11.3, "S": 5.6}}, "ground_state": {"method": "r²SCAN+rVV10", "program": "our DFT code", "energy_above_hull_meV_per_atom": 250, "magnetic_order": "none"}, "notes_on_the_results": {"notes": ["The remaining notes are on the crystal's structure and ground state.", "Its volume ends 6% smaller than in the measured structure from which it began. The calculation leaves out thermal and zero-point expansion."]}, "run_times": {"this_property": ["Our DFT code, r²SCAN+rVV10 single point with Bader charges (46 atoms, 100 k-points): 70 s on 16 vCPUs (Intel Xeon)."]}}